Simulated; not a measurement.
{"formula": "Sc8Cu2Zn", "space_group": "C2/m", "property": "plasma frequency and Fermi velocity", "method": {"name": "r²SCAN", "program": "The DFT code and BoltzTraP2 26.3.1", "known_error": "In our tests on 28 metals, its plasma frequencies missed the measured ones by 13% in the median and were mostly too high, most of all in the magnets Fe and FeSn, at 1.7 and 2.6 times the measured."}, "notes": ["BoltzTraP2 interpolated the bands from 2118 irreducible k-points. The sums over the Fermi surface are at 300 K, without spin–orbit coupling. The plasma frequency is Drude's, unscreened. All electrons are taken to have one mean free path λ, which isn't calculated. Correlations that make electrons heavier are left out.", "These are the figures of the magnetic order that is given, and can change much with that order."], "caution": "The crystal's structure or ground state is in some doubt; see the notes after the results.", "structure": {"cell": {"a": 17.587, "b": 3.276, "c": 8.216, "beta": 103.23}, "sites": [["Sc", "4i", 0.1186, 0, 0.4781], ["Sc", "4i", 0.1952, 0, 0.8528], ["Sc", "4i", 0.3704, 0, 0.8554], ["Sc", "4i", 0.4663, 0, 0.2613], ["Cu", "4i", 0.2544, 0, 0.3763], ["Zn", "2a", 0, 0, 0]], "relaxed_in": "r²SCAN", "starting_structure": "a calculated one from the Alexandria database"}, "values": {"plasma_frequency_eV": 1.96, "rms_fermi_velocity_1e5_m_per_s": 1.88, "resistivity_times_mean_free_path_1e-16_ohm_m2": 26.8, "lowest_plasma_frequency_eV": 1.55, "highest_plasma_frequency_eV": 2.36, "resistivity_times_mean_free_path_along_best_axis_1e-16_ohm_m2": 21.6, "resistivity_times_mean_free_path_along_worst_axis_1e-16_ohm_m2": 37.5, "spin_polarisation_of_current_percent": -2}, "ground_state": {"method": "r²SCAN", "program": "dft", "energy_above_hull_meV_per_atom": 89, "magnetic_order": "ferromagnetic", "kind_of_order_is_decided_in_this_method": false}, "notes_on_the_results": {"notes": ["The plasma frequency is 2.36 eV along b, 1.88 at 25° from c and 1.55 at 11° from [101], with a root mean square of 1.96.", "The resistivity times λ is 21.6 × 10⁻¹⁶ Ω m² along b, 25.5 at 24° from c and 37.5 at 10° from [101], with a harmonic mean of 26.8.", "The mean plasma frequency is 1.37 eV for the majority spin and 1.40 eV for the minority spin, which add in squares. In these sums the two spins have 0.50 and 0.37 states per eV and atom, with root-mean-square velocities of 1.74 and 2.05 × 10⁵ m/s. With one relaxation time, the current's spin polarisation is 2%, in favour of the minority spin.", "The remaining notes are on the crystal's structure and ground state.", "The magnetic order is undecided, since the lowest states are too close to rank with confidence. DFT often gives a metal weak moments that the real one lacks, so this one's may not be real."]}, "run_times": {"this_property": ["r²SCAN single point with band energies, 11 runs (11 atoms, 450 k-points, spin-polarised): from 47 s to 84 s (both of those: bands at 387 k-points) on 16 vCPUs (AMD EPYC), summing to 11 min.", "BoltzTraP2, band interpolation and Boltzmann transport, 4 runs (11 atoms, 19 bands): from 5 s (112 irreducible k-points) to 25 s (2,118 irreducible k-points) on 4 vCPUs (AMD EPYC), summing to 44 s.", "Together these used 3.0 vCPU-hours."]}}